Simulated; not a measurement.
{"formula": "ZnSnP2", "space_group": "I-42d", "property": "point defect", "of": {"defect": "Sb on Sn's site"}, "method": {"name": "DD-RSH-CAM supercell at one k-point, with the atoms held where r²SCAN left them after a search in PBEsol, and corrected for its size", "program": "VASP 6.6.1, with our DFT code for the band gap and the permittivities, and pydefect 0.10.1 for the correction", "known_error": "Seventeen donors' levels were 0.19 eV from measured ones on average, but the six deeper than 0.1 eV were 0.4 off and the worst 1.7."}, "notes": ["Charges from +1 to −1 were calculated, in a supercell of 48 atoms whose images lie 10.6 Å apart. There, at one mean-value k-point, away from Γ, VASP relaxed eight defect structures with PBEsol, and then, with r²SCAN, the best at each charge that the defect held. A relaxation stops, often at its first step in the second functional, once it is predicted to gain under 4 meV more in the first or 8 meV in the second, and that gain is counted. One that runs out of steps may have up to 50 meV left. The size correction (after Kumagai and Oba) uses a static permittivity of 12.7 to 13.0 by axis.", "Only the nearest neighbours are listed, so longer bonds may be left out.", "The remaining notes are on the crystal's structure and ground state.", "The gap in r²SCAN is typically 20 to 30% too narrow, by our tests."], "structure": {"cell": {"a": 5.65, "c": 11.325}, "sites": [["Zn", "4a", 0, 0, 0], ["Sn", "4b", 0, 0, 0.5], ["P", "8d", 0.2283, 0.25, 0.125]], "relaxed_in": "r²SCAN", "starting_structure": "a calculated one from the Materials Project"}, "values": {"host_band_gap_eV": 1.75, "stable_charges": [1, 0], "transition_levels": [{"charges": "+1/0", "above_valence_band_eV": 1.45, "below_conduction_band_eV": 0.3}]}, "ground_state": {"method": "r²SCAN", "program": "our DFT code", "energy_above_hull_meV_per_atom": 0, "magnetic_order": "none"}, "notes_on_the_results": {"notes": ["VASP then ran DD-RSH-CAM on three of the defect's structures and on the perfect cell, with the atoms held. Those are the states that were stable in r²SCAN or might become so, and the hybrid hasn't tested any other charge. The valence-band top is the perfect cell's highest level, moved by r²SCAN's step from its k-point to the true top, and the gap of 1.8 eV is DD-RSH-CAM's by our DFT code. These values leave out spin–orbit coupling, which narrows the ground state's gap by 0.02 eV. DD-RSH-CAM's share of exact exchange falls from 100% at short range to 10% at long range, which is the inverse of the crystal's electronic permittivity, and is half way between at 0.4 Å.", "As the Fermi level rises through the gap, the defect's charge goes from +1 to 0. (+1/0) lies 1.45 eV above the valence-band top and 0.30 eV below the conduction-band bottom. No negative state was found to be stable in the gap (though the crossing (0/−1) lies only 0.05 eV inside the conduction band).", "Counting from the valence-band top, the study from r²SCAN's energies, in HSE06's gap of 1.7 eV, has (+1/0) at 1.18 eV; (0/−1) at 1.58 eV. That puts (+1/0) 0.49 eV and (0/−1) 0.09 eV below HSE06's conduction-band bottom.", "At a charge of +1, it has 4 P at 2.52 Å, where Sn had 4 P at 2.52 Å. At a charge of 0, with one unpaired electron and 81% of the atoms' spin on four P and one Sb, it has 4 P at 2.59 Å, where Sn had 4 P at 2.52 Å."]}, "run_times": {"this_property": ["Our DFT code, r²SCAN DFPT permittivity and Born charges with their ground state (8 atoms, 147 k-points, 8×8×8 k-mesh for the density and further k-points of its own for the field's response): 27 s on 16 vCPUs (AMD EPYC).", "Our DFT code, RPA@r²SCAN dielectric matrix at one q-point with its ground state (8 atoms, 4 k-points, 754 empty bands, 150 eV screening cutoff): 13 s on 16 vCPUs (AMD EPYC).", "Our DFT code, DD-RSH-CAM single point (8 atoms, 75 k-points): 29 s on 16 vCPUs (AMD EPYC).", "Our DFT code, DD-RSH-CAM's screened stand-in single point with band energies (8 atoms, 75 k-points, bands at 2 k-points): 41 s on 16 vCPUs (AMD EPYC).", "Our DFT code, r²SCAN single point (8 atoms, 75 k-points): 4 s on 4 vCPUs (AMD EPYC 9R45).", "Our DFT code, HSE06 single point with band energies (8 atoms, 75 k-points, bands at 2 k-points): 29 s on 16 vCPUs (AMD EPYC).", "Our DFT code, r²SCAN single point with band energies (8 atoms, 5×5×5 k-mesh, bands at 4 k-points): 10 s on 4 vCPUs (AMD EPYC).", "Our DFT code, r²SCAN DFPT Γ-point phonons, permittivity and Born charges with their ground state (8 atoms, 147 k-points, 8×8×8 k-mesh for the density and further k-points of its own for the field's response): 30 s on 16 vCPUs (AMD EPYC).", "pydefect, finite-size charge corrections, 12 runs: 2 to 3 s each on 4 vCPUs, summing to 28 s.", "Its runs, timed or not, include those on the perfect crystal, and the semilocal search for the defect's structures."]}}